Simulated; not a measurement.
{"property": "capture of carriers at a defect's level", "host": "monoclinic HfO₂", "formula": "HfO2", "space_group": "P2_1/c", "defect": "S on a site of O next to an interstitial N", "symbol": "S_O–N_i", "level": "(+3/+2)", "lies_on": "site 2 of O's 2 kinds (3 Hf at a mean 2.08 Å in the crystal)", "method": "Every value is calculated by DFT, and not measured, in our plane-wave PAW DFT code. Each is under its method's name: the screened hybrid HSE06; DD-r²SCAN, which is r²SCAN with a share of 1/ε∞ = 0.22 of unscreened exact exchange; the middle-range hybrid HISS; or plain r²SCAN, whose gap is too narrow. The cell has 144 sites, on r²SCAN's lattice, with one mean-value k-point and smooth cutoffs centred on 510 eV (HSE06 and HISS) and 540 eV (DD-r²SCAN and r²SCAN). Each charge's start came from a search of many sites, shapes and spins in r²SCAN and HSE06, on an earlier build. HSE06 relaxed those starts. To find two states that a downhill path joins, one charge's structure is then given the other charge and relaxed. Each method relaxed both states at those spins, and followed each along the line through the minima, with closed shells kept unpolarised. Lower electronic states were searched for at both minima's structures, and not at the other points. The points take a looser SCF tolerance than the default, which moved a test's energy by under 0.2 meV. Where the carrier leaves its orbital on the defect, the difference of the two curves is extended as a straight line. Levels have Kumagai and Oba's correction (Phys. Rev. B 89, 195205), and count from that method's own band edges. The ions beyond the cell are added, as a second vibration that a point charge displaces, to the relaxation energies, Huang–Rhys factors, light, barriers and cross-sections. Cross-sections follow Alkauskas, Yan and Van de Walle (Phys. Rev. B 90, 075202), on each method's anharmonic curves. All take HSE06's electron–phonon coupling with the bands within 26 meV of the edge, uncorrected for the cell's charge, and a point charge's Sommerfeld factor at HSE06's harmonic mean mass. That analysis is by our own code. There is no spin–orbit coupling, dispersion term, vibrational entropy or narrowing of the gap by vibrations.", "lab_check": {"result": "This kind missed most of the marks that were set before it was compared with measurements. Only its levels passed. The figures are HSE06's, mostly for Si, Ge and GaN, and no gate oxide or silicon nitride was checked.", "levels": "Passed in HSE06 and DD-r²SCAN, and missed in the other two. 55 of 57 were found, and missed by 0.13 eV on average (10% of the gap), and by up to 0.67. DD-r²SCAN's missed by 0.13, HISS's by 0.18 and r²SCAN's by 0.28. Differences within a host missed by 0.14 eV, which is 90% of their mean size, though those over 0.2 eV had the right sign in 93% of pairs. The only three in oxides (Ga₂O₃ and ZnO) were all about 0.4 eV too shallow (34 to 71% of their depth). HSE06's gaps of GaN and AlN are 8% too narrow, and the other hybrids' 5 to 16% too wide. Oxides' gaps may be further off.", "relaxation_energies": "Missed. 20 were too large by 0.17 eV on average (53% of the measured mean), as an offset and not a factor, and the other hybrids' were larger still. In GaN about 0.07 eV of that comes from how the measured ones are defined. Changes within a host were good to 28%, and those over 0.1 eV had the right sign in 96% of pairs. Ten phonon energies were 37% too low, largely as they leave out the ions beyond the cell.", "light": "Missed. All 16 energies were too low, by 0.45 eV on average (17%; DD-r²SCAN's missed by 12% and HISS's by 11%) and by up to 1.3 in ZnO, though changes over 0.2 eV within a host all had the right sign. Ten widths in GaN were within 11% on average, but their order was unreliable.", "cross_sections": "Missed badly. 30 of 44 got a value. The 16 that release under three times their relaxation energy were off by a median factor of 10, and by up to 10⁵. The other 14 were off by a median factor of about 6,000, and by up to 10¹⁰ or more, nearly all too low, as were all 7 at attractive centres.", "barriers": "Missed. The cross-sections' own had a value for only 11, which missed by 0.02 eV on average, or as much as their size. Of the 16 classical barriers on the curves, 8 were under 0.1 eV, and the rest were 0.12 to 2.3 eV. So a high barrier or a small cross-section here doesn't show that the real capture is slow."}, "known_error": "A random sample, of 69 levels of 25 defects, was repeated in HSE06 in a cell about twice as large, at one k-point. In gaps over 2 eV the levels moved by 0.3% of the gap on average, the relaxation energies by 1.5% of their mean and the barriers by 5% of theirs. In narrower gaps those were 1.3%, 7% and 27%, the last mostly in a few cases. Cross-sections typically moved under twofold, but at worst by over 10⁵ (in Ge). By the later, fuller set of those repeats, about one in nine distances between the minima, and one in seven Huang–Rhys factors, moved by 10% or more. Searching 26 crossings in all coordinates changed their barriers by about 20% of their mean, and lowered 5 by over 0.1 eV. In a small cell, VASP's HSE06 repeated 172 sums of the two relaxation energies to 0.3% of their mean in the wider gaps, and to 0.5% in the narrower. In one more it ended in another electronic state, and was 55% higher. A barrier that rests on an extended curve is rough. Searching 61 defects again, with three times the random moves, found a lower state at 7 of their 183 stable charges (4%).", "definitions": "Q is the mass-weighted distance along the straight line from the higher charge's minimum (x = 0) to the lower's (x = 1). A charge's relaxation energy is its energy at the other's structure above its own minimum. Its phonon energy is from the cell's curvature along Q about that minimum, and its Huang–Rhys factor counts the phonons in its relaxation. A barrier on the curves is the least classical energy at which the two states meet, with the carrier at its band's edge. Tunnelling or a crossing off the line can make a real activation energy far lower, and a repulsive centre's field adds to it. Marcus's is (released − λ)²/4λ, for the mean relaxation energy λ, where the two are within twofold. A capture is inverted if it releases more than the final charge's relaxation energy. Light's energies are vertical ones, between the level and that band's edge. They're given where they lie in the gap and both charges keep the carrier on the defect, and don't show that it glows. A width is at half height, for a Gaussian. It takes one vibration along the line for all those in the cell, and so is narrower than they would give wherever soft and stiff ones both take part. A cross-section is for direct capture by many phonons alone, into one final structure, and is the coefficient over √(3kT/m), with the density-of-states mass. It leaves out capture through excited or hydrogen-like states, other vibrations, Auger capture and light, so a real one can be far larger. The carrier is taken to be in its band, though many oxides trap holes by themselves. A host's atom between the sites, with an empty site beside it, has sometimes just swung aside by about 1 Å, with its bonds whole. A small v is a vacancy.", "notes_with_values_in_HSE06_unless_they_name_another_method": ["In this host HSE06 traps a hole with no defect, about 0.11 eV from its band's edge. So a defect binds one only by as much as its level is deeper than that.", "Some of these results are doubtful; see the notes after them."], "band_gap_eV": {"HSE06": 5.72, "DD-r²SCAN": 6.58, "HISS": 6.58, "r²SCAN": 4.59}, "level_above_valence_band_eV": {"HSE06": 0.14, "DD-r²SCAN": 0.48, "HISS": 0.69, "r²SCAN": -0.83}, "distance_between_the_minima_u½Å": {"HSE06": 14.72, "DD-r²SCAN": 14.66, "HISS": 14.78, "r²SCAN": 14.55}, "longest_move_of_an_atom_Å": {"HSE06": 1.56, "DD-r²SCAN": 1.53, "HISS": 1.53, "r²SCAN": 1.56}, "part_of_each_relaxation_energy_from_ions_beyond_the_cell_eV": 0.28, "states": [{"charge": 3, "net_spin_μB": 0, "structure_in_HSE06": "One N lies 0.78 Å from a 3-fold site of O, with 1 S at 1.48 Å, 2 Hf at 2.06 to 2.13 Å and 3 O at 2.39 to 2.50 Å. One S lies between the sites, with 1 N at 1.48 Å, 2 O at 1.56 to 1.58 Å and 4 Hf at 2.50 to 3.29 Å. Those two atoms are 1.48 Å apart. Of the host's other atoms, these have drawn together: Hf–Hf from 5.11 to 4.17 Å and O–Hf from 3.57 to 2.41 Å. Of the host's other atoms, these have drawn apart: O–Hf from 2.16 to 2.85 Å and Hf–O from 2.05 to 2.89 Å."}, {"charge": 2, "net_spin_μB": 1, "structure_in_HSE06": "One N lies on a 3-fold site of O, with 1 S at 1.54 Å, 3 Hf at 2.23 to 2.32 Å and 6 O at 2.52 to 2.81 Å. One S lies between the sites, with 1 N at 1.54 Å, 1 O at 1.61 Å and 5 Hf at 2.53 to 3.06 Å. Those two atoms are 1.54 Å apart.", "relaxation_energy_eV": {"HSE06": 5.04, "DD-r²SCAN": 5.25, "HISS": 5.33, "r²SCAN": 4.98}}], "electron_capture": {"reaction": "S_O–N_i(+3) + e⁻ → S_O–N_i(+2)", "centre": "attractive", "energy_released_eV": {"HSE06": 5.58, "DD-r²SCAN": 6.1, "HISS": 5.89, "r²SCAN": 5.41}, "emitted_light_eV": {"HSE06": 0.55, "DD-r²SCAN": 0.86, "HISS": 0.56, "r²SCAN": 0.43}}, "hole_capture": {"reaction": "S_O–N_i(+2) + h⁺ → S_O–N_i(+3)", "centre": "repulsive", "energy_released_eV": {"HSE06": 0.14, "DD-r²SCAN": 0.48, "HISS": 0.69, "r²SCAN": -0.83}, "absorbed_light_that_frees_the_carrier_eV": {"HSE06": 5.17, "DD-r²SCAN": 5.72, "HISS": 6.02, "r²SCAN": 4.15}}, "agreement_between_methods": {"the_level_lies": {"in the gap's lower half": "HSE06, DD-r²SCAN and HISS", "outside the gap": "r²SCAN"}}, "atoms_in_HSE06": {"orbital_that_takes_the_carrier": "By Löwdin's projections at x = 0.7 and one k-point, which can make like atoms differ, it has 40% on S1 (mostly p), 23% on N1 (mostly p), 9% on O1 (mostly p) and 5% on Hf1 (mostly d), and 1% on the half of the atoms that is furthest from the defect.", "bonds_and_near_distances_that_change_most_Å_from_+3_to_+2": ["O2–S1 1.585 → 3.289", "Hf5–S1 3.844 → 2.576", "Hf3–N1 3.186 → 2.232", "Hf6–S1 3.870 → 3.058", "O5–Hf1 2.412 → 3.149", "Hf4–S1 2.819 → 3.469"], "columns": "atom | place at x = 0, in Å from the defect's middle | move to x = 1, in Å | moments at x = 0 and 1, in μB | Bader charges likewise", "nearest_atoms": ["N1 | 0.55 -0.14 0.48 | -0.76 -0.17 -0.19 | 0.00 0.23 | -1.86 -1.69", "S1 | -0.55 0.14 -0.48 | -0.20 0.92 1.25 | 0.00 0.39 | 2.51 1.54", "O1 | -0.88 1.66 -0.52 | 0.23 0.38 0.01 | 0.00 0.10 | -1.41 -1.34", "O2 | 0.07 0.17 -1.94 | 0.32 0.28 -0.32 | 0.00 0.00 | -1.39 -1.36", "Hf1 | 1.96 1.17 -0.25 | -0.53 -0.11 -0.27 | 0.00 0.04 | 2.64 2.69", "Hf2 | 0.54 -1.19 2.33 | 0.10 0.02 -0.06 | 0.00 0.01 | 2.77 2.76", "O3 | -2.70 -0.12 -1.46 | 0.21 0.05 0.12 | 0.00 0.00 | -1.38 -1.41", "O4 | 2.81 0.14 1.23 | -0.61 -0.15 -0.03 | 0.00 0.01 | -1.34 -1.40", "Hf3 | -2.19 -1.69 0.00 | 0.21 0.04 0.04 | 0.00 0.04 | 2.68 2.73", "Hf4 | -1.60 1.53 -2.69 | 0.17 -0.11 0.08 | 0.00 0.01 | 2.73 2.78", "Hf5 | -2.31 1.46 2.67 | -0.05 0.02 0.06 | 0.00 0.02 | 2.79 2.75", "Hf6 | -1.93 3.70 0.12 | -0.01 0.09 -0.01 | 0.00 0.01 | 2.79 2.77", "O5 | 4.21 1.98 -0.57 | 0.19 0.12 -0.11 | 0.00 0.00 | -1.39 -1.36"]}, "host_crystal": {"primitive_cell_Å": ["5.1136 0.0000 -0.0068", "0.0000 5.1816 0.0000", "-0.8647 0.0000 5.2237"], "supercell_matrix": [[-1, 2, -1], [1, 2, 1], [2, -1, -1]], "nearest_image_Å": 12.4, "means_over_directions_in_r²SCAN": {"optical_permittivity": 4.55, "static_permittivity": 17.6, "mean_longitudinal_optical_phonon_meV": 83}, "masses_of_one_band_and_valley_in_HSE06": {"electron": {"density_of_states": 1.6, "harmonic_mean": 1.3}, "hole": {"density_of_states": 3.1, "harmonic_mean": 2.7}}}, "notes_on_the_results": {"notes_with_values_in_HSE06_unless_they_name_another_method": ["In S_O–N_i(+3), S has left its site.", "The search for starts, in HSE06 or r²SCAN, met a state well under its own lowest S_O–N_i(+3), at this charge or another, in which the host had rearranged further or another defect had formed. That state wasn't taken as a start.", "In S_O–N_i(+2), S has left its site.", "The search for starts, in HSE06 or r²SCAN, met a state well under its own lowest S_O–N_i(+2), at this charge or another, in which the host had rearranged further or another defect had formed. That state wasn't taken as a start.", "In S_O–N_i(+2) an atom has taken another's site.", "In HSE06, DD-r²SCAN, HISS and r²SCAN the two states didn't keep one localised orbital and their own minima along the line, so there are no curves.", "In r²SCAN the level lies outside the gap, so one of the two charges would give up its carrier to a band.", "With no defect, this host traps two holes in HSE06 as an O–O bond, and this level is little deeper than that, if at all. "]}, "run_times": ["HSE06 relaxation and search for lower electronic states in our DFT code, 3 runs (145 atoms): 34 to 58 s each on one H100.", "HSE06 in our DFT code: both charges' relaxations, the points of both curves, and the searches for lower electronic states (145 atoms): 362 s on one H100.", "HSE06 relaxation of the perfect supercell, and band edges in the primitive cell, in our DFT code (144 atoms): 19 s on one H200.", "HSE06 electron–phonon couplings with the band edges in our DFT code (145 atoms): 175 s on one H100.", "DD-r²SCAN in our DFT code: both charges' relaxations, the points of both curves, and the searches for lower electronic states (145 atoms): 443 s on one H100.", "DD-r²SCAN relaxation of the perfect supercell, and band edges in the primitive cell, in our DFT code (144 atoms): 17 s on one H200.", "HISS in our DFT code: both charges' relaxations, the points of both curves, and the searches for lower electronic states (145 atoms): 399 s on one H100.", "HISS relaxation of the perfect supercell, and band edges in the primitive cell, in our DFT code (144 atoms): 49 s on one H200.", "r²SCAN in our DFT code: both charges' relaxations, the points of both curves, and the searches for lower electronic states (145 atoms): 1,903 s on 32 vCPUs (AMD EPYC 9755).", "r²SCAN relaxation of the perfect supercell, and band edges in the primitive cell, in our DFT code (144 atoms): 20 s on 32 vCPUs (AMD EPYC)."]}